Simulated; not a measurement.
{"material": "amorphous SiO₂/largely crystalline HfO₂ with an oxide layer of 75% Ta and 25% Ga", "family": "dipole layers between amorphous silica and largely crystalline hafnia", "design": {"dopant": "Ga", "codopant": "Ta", "share": 75}, "added_cations_1e14_per_cm2": {"Ga": 1.81, "Ta": 5.44}, "method": "Learned potentials made this structure. NEP89 quenched the two films, and PET-MAD relaxed them, and then, with every mass set to 25 u, melted the middle of the stack at 5000 K, held it at 3200 K for 4.5 ps, cooled it to 1400 K in 9 ps and then to 100 K, and relaxed it. r²SCAN at 500 eV (PAW, Γ point, dipole correction) then relaxed it for up to 12 steps, towards 0.12 eV/Å. Atoms tagged 0 stayed where the potentials put them, and those tagged 2 moved as one body. The undoped stacks' and crystalline oxides' values were calculated beforehand in the DFT code, with the same PAW files. A threshold shift is the vacuum step of a blank, which is the same stack with a layer of HfO₂, less this stack's.", "check_against_measurements": "This method missed its check: for six elements, differences between mean shifts were 0.32 V off, where 0.25 was allowed and predicting no change gives 0.44. That supports a large change's direction, and not its size. The other quantities are unchecked. No measured shift was compared for Ga.", "limits": "There is no silicon channel, gate metal or fixed charge, and the layer was put at the interface by hand. The potentials have no explicit long-range electrostatics. PET-MAD's energies favour large dipoles more than r²SCAN's do, so it probably exaggerates differences between layers. The slab's free faces can set its gap. The melt's height is fixed by an assumed volume for each oxide, which the added thickness mostly repeats.", "note": "This is one small glass. Its step scatters from glass to glass by 0.6 to 1.2 V, depending on the layer, so only the mean of many is a prediction. A state's shares are as the DFT code divides it among the atoms, and another division would give other shares.", "zero_of_the_shifts": "The blank only adds HfO₂ to HfO₂, which should shift nothing, yet its vacuum step lies 0.26 ± 0.05 V from that of the stack with no layer, for an unknown cause. So the zero of these shifts is unsure by about that much, and those from the blank were mostly more negative than the measured ones. This layer's mean shift is negative from the blank and positive from the stack with no layer, so the calculation doesn't show which way it moves a threshold.", "threshold_shift_of_all_cells_V": {"mean": -0.124, "standard_error": 0.075, "cells": 127, "mean_from_the_stack_with_no_layer": 0.145}, "r2SCAN": {"vacuum_step_hafnia_less_silica_eV": -0.415, "slab_gap_eV": 3.003, "highest_filled_state_shares": {"Si": 0.0, "O": 0.96, "Hf": 0.04, "Ta": 0.0, "Ga": 0.0}, "lowest_empty_state_shares": {"Si": 0.0, "O": 0.35, "Hf": 0.06, "Ta": 0.59, "Ga": 0.01}, "threshold_shift_V": -1.437, "largest_force_left_eV_per_angstrom": 0.092, "dopants": {"Ga": {"effective_coordination_number": 3.84, "oxygen_bond_angstrom": 1.852, "share_of_its_oxygens_on_Si": 0.0, "share_of_its_oxygens_on_Hf": 0.86}, "Ta": {"effective_coordination_number": 4.92, "oxygen_bond_angstrom": 1.936, "share_of_its_oxygens_on_Si": 0.27, "share_of_its_oxygens_on_Hf": 0.58}}, "Si_O_Si_bridges": 44, "oxygens_on_one_Si": 8, "O_O_bonds": 0}, "structure_from_the_learned_potentials": {"cell_angstrom": [10.5, 10.5, 29.0], "elements": "Si Si Si O O O O O Si O O O O O O O O O Si O Si O O O Si O O O O O Si O Si O O Si Si O Si Si Si O O O Si O O O Si O O Si O Si Si O O O O O O O O Si O O O Si Si O Si Si Hf O O Hf Hf O Hf O O O O O O Hf O Hf O Hf Hf O O Hf Hf O O O O Hf O O Hf O O O O Hf Hf Hf O Hf O O O O O Hf O O O O O Hf O Hf Hf O Hf O O O Hf O Hf O O O O O Hf O O O Ta O O Ga Ga Ta O O O O O O O Ta O Ta O O Ta Ta O O O O O O", "tags": "10100011001001011011010010101011010110001111011001101101000110010101100012212221222112122222121212221112112111221111212111212122111122222121112111111111111111111111111111", "positions_angstrom": [[4.99, 9.552, 10.476], [5.356, 6.507, 5.657], [5.476, 1.701, 8.988], [4.18, 5.397, 5.496], [1.628, 4.806, 5.424], [1.114, 8.47, 7.591], [4.86, 2.711, 10.054], [4.141, 3.461, 12.398], [8.049, 5.33, 5.869], [6.78, 2.412, 8.322], [10.183, 1.866, 12.425], [6.089, 2.103, 5.805], [2.906, 4.525, 7.72], [1.814, 2.757, 13.656], [0.042, 10.028, 5.792], [8.137, 3.301, 11.784], [10.37, 10.026, 15.014], [6.75, 5.894, 5.064], [2.883, 5.593, 8.954], [5.722, 9.496, 11.955], [1.043, 8.726, 5.999], [5.336, 8.204, 9.622], [2.514, 9.02, 5.44], [9.442, 9.755, 8.125], [0.444, 1.791, 9.289], [4.476, 9.098, 7.343], [3.39, 9.689, 10.707], [7.927, 3.803, 6.377], [1.494, 0.958, 10.217], [8.487, 1.21, 6.574], [0.425, 4.604, 10.056], [0.976, 3.297, 9.301], [0.017, 8.71, 8.749], [10.462, 7.549, 13.085], [3.513, 2.834, 5.783], [0.479, 3.211, 12.836], [8.864, 1.892, 11.473], [0.571, 7.324, 5.338], [4.574, 1.642, 6.156], [4.758, 7.742, 8.177], [7.423, 4.714, 12.16], [9.441, 1.742, 9.959], [5.714, 0.297, 9.752], [6.154, 4.795, 11.161], [0.358, 5.767, 5.777], [0.55, 4.276, 11.638], [0.81, 9.027, 10.102], [5.62, 6.753, 7.24], [9.351, 6.058, 8.303], [1.445, 5.796, 9.683], [9.411, 4.949, 9.513], [4.083, 9.208, 5.762], [3.832, 5.084, 10.162], [8.849, 7.247, 13.037], [9.804, 0.37, 6.996], [9.578, 7.445, 9.07], [4.896, 7.964, 5.038], [0.142, 5.61, 7.398], [4.504, 1.344, 7.761], [7.881, 0.656, 11.802], [3.384, 2.348, 15.83], [0.369, 1.413, 7.701], [4.37, 0.25, 5.338], [4.736, 4.026, 10.98], [9.456, 5.36, 5.042], [1.39, 9.84, 12.478], [3.315, 7.041, 8.343], [1.797, 10.015, 10.914], [7.231, 9.891, 12.542], [8.207, 6.273, 7.189], [3.06, 4.377, 6.097], [7.349, 2.369, 6.786], [4.613, 6.338, 19.444], [9.859, 5.238, 23.906], [6.362, 8.045, 23.961], [8.223, 0.224, 19.358], [1.112, 9.196, 23.53], [9.861, 10.488, 23.907], [8.109, 3.945, 23.535], [4.665, 0.234, 18.331], [1.111, 7.726, 22.14], [1.109, 5.202, 21.948], [2.859, 5.238, 23.902], [10.148, 10.063, 17.985], [1.606, 8.257, 19.159], [2.861, 1.362, 22.432], [2.88, 8.458, 14.31], [8.113, 9.195, 23.535], [6.357, 2.795, 23.962], [6.36, 1.359, 22.437], [1.11, 3.946, 23.53], [8.108, 2.474, 22.148], [7.402, 5.469, 16.336], [2.861, 6.612, 22.432], [2.019, 7.684, 17.295], [4.619, 10.451, 21.949], [3.81, 2.704, 18.378], [2.861, 8.048, 23.957], [4.616, 5.202, 21.95], [4.611, 3.946, 23.532], [0.387, 6.487, 17.828], [9.793, 1.296, 20.324], [0.753, 9.885, 19.85], [8.111, 7.725, 22.146], [8.364, 6.98, 14.583], [9.842, 6.496, 20.326], [8.11, 5.199, 21.952], [2.934, 0.87, 17.433], [1.098, 5.845, 19.626], [3.706, 4.238, 16.998], [4.613, 7.726, 22.144], [9.858, 1.36, 22.434], [6.832, 4.806, 13.663], [0.764, 3.966, 19.186], [0.665, 1.754, 16.424], [6.412, 6.692, 20.27], [8.11, 10.45, 21.952], [4.834, 9.077, 14.275], [6.36, 5.236, 23.909], [9.357, 9.155, 20.142], [1.893, 0.78, 19.084], [8.473, 1.656, 15.265], [1.109, 10.451, 21.948], [9.356, 6.463, 16.457], [9.864, 8.047, 23.958], [5.785, 9.178, 17.541], [4.614, 9.196, 23.532], [1.108, 2.475, 22.141], [9.54, 3.111, 19.337], [6.339, 2.514, 17.145], [6.704, 1.494, 20.002], [5.302, 4.868, 18.258], [6.362, 6.609, 22.436], [4.611, 2.476, 22.142], [9.86, 6.611, 22.434], [6.361, 10.486, 23.911], [2.862, 10.488, 23.9], [7.621, 10.423, 17.007], [2.858, 2.798, 23.956], [2.452, 9.581, 16.775], [8.182, 7.527, 19.734], [5.17, 10.463, 15.912], [9.861, 2.797, 23.959], [2.886, 6.332, 20.408], [6.651, 1.267, 15.578], [10.166, 3.968, 14.035], [6.925, 9.181, 19.241], [5.411, 1.878, 18.788], [6.961, 4.29, 17.656], [9.594, 0.512, 16.482], [8.19, 8.612, 12.442], [1.946, 4.57, 15.953], [8.448, 5.992, 12.079], [5.721, 7.959, 15.874], [4.776, 5.111, 15.53], [8.082, 4.35, 19.047], [5.503, 7.311, 13.536], [1.023, 8.777, 14.08], [0.638, 7.581, 15.668], [6.194, 6.143, 14.873], [5.684, 2.346, 14.414], [2.912, 5.864, 17.958], [0.501, 3.523, 15.68], [3.783, 2.268, 13.9], [8.963, 1.825, 17.986], [3.877, 0.511, 13.539], [6.786, 10.219, 14.069], [4.444, 7.921, 18.31], [8.322, 7.442, 17.775], [9.753, 4.409, 16.663]]}, "structure_after_r2SCAN": {"cell_angstrom": [10.5, 10.5, 29.0], "elements": "Si Si Si O O O O O Si O O O O O O O O O Si O Si O O O Si O O O O O Si O Si O O Si Si O Si Si Si O O O Si O O O Si O O Si O Si Si O O O O O O O O Si O O O Si Si O Si Si Hf O O Hf Hf O Hf O O O O O O Hf O Hf O Hf Hf O O Hf Hf O O O O Hf O O Hf O O O O Hf Hf Hf O Hf O O O O O Hf O O O O O Hf O Hf Hf O Hf O O O Hf O Hf O O O O O Hf O O O Ta O O Ga Ga Ta O O O O O O O Ta O Ta O O Ta Ta O O O O O O", "tags": "10100011001001011011010010101011010110001111011001101101000110010101100012212221222112122222121212221112112111221111212111212122111122222121112111111111111111111111111111", "positions_angstrom": [[4.996, 9.564, 10.438], [5.356, 6.507, 5.657], [5.476, 1.712, 8.986], [4.18, 5.397, 5.496], [1.628, 4.806, 5.424], [1.114, 8.47, 7.591], [4.892, 2.731, 10.06], [4.139, 3.566, 12.36], [8.049, 5.33, 5.869], [6.78, 2.412, 8.322], [10.169, 1.909, 12.394], [6.089, 2.103, 5.805], [2.906, 4.525, 7.72], [1.806, 2.808, 13.616], [0.042, 10.028, 5.792], [8.185, 3.414, 11.733], [10.408, 10.135, 14.966], [6.75, 5.894, 5.064], [2.881, 5.598, 8.944], [5.733, 9.556, 11.909], [1.043, 8.726, 5.999], [5.351, 8.201, 9.614], [2.514, 9.02, 5.44], [9.442, 9.755, 8.125], [0.458, 1.829, 9.27], [4.476, 9.098, 7.343], [3.398, 9.706, 10.643], [7.927, 3.803, 6.377], [1.52, 1.0, 10.178], [8.487, 1.21, 6.574], [0.433, 4.624, 10.028], [0.995, 3.332, 9.258], [0.017, 8.71, 8.749], [10.488, 7.66, 13.017], [3.513, 2.834, 5.783], [0.471, 3.251, 12.807], [8.862, 1.981, 11.432], [0.571, 7.324, 5.338], [4.574, 1.642, 6.156], [4.758, 7.742, 8.177], [7.46, 4.824, 12.105], [9.455, 1.805, 9.926], [5.73, 0.296, 9.706], [6.182, 4.857, 11.106], [0.358, 5.767, 5.777], [0.573, 4.302, 11.6], [0.81, 9.06, 10.09], [5.62, 6.753, 7.24], [9.351, 6.058, 8.303], [1.447, 5.822, 9.666], [9.41, 4.948, 9.501], [4.083, 9.208, 5.762], [3.85, 5.109, 10.132], [8.876, 7.373, 12.96], [9.804, 0.37, 6.996], [9.582, 7.444, 9.068], [4.896, 7.964, 5.038], [0.142, 5.61, 7.398], [4.504, 1.344, 7.761], [7.828, 0.779, 11.716], [3.393, 2.454, 15.745], [0.369, 1.413, 7.701], [4.37, 0.25, 5.338], [4.771, 4.075, 10.95], [9.456, 5.36, 5.042], [1.424, 9.935, 12.435], [3.315, 7.041, 8.343], [1.813, 10.057, 10.874], [7.24, 9.991, 12.472], [8.207, 6.273, 7.189], [3.06, 4.377, 6.097], [7.349, 2.369, 6.786], [4.585, 6.434, 19.364], [9.824, 5.406, 23.792], [6.327, 8.213, 23.847], [8.2, 0.352, 19.301], [1.078, 9.364, 23.416], [9.826, 10.656, 23.793], [8.075, 4.113, 23.421], [4.642, 0.358, 18.224], [1.076, 7.894, 22.026], [1.074, 5.37, 21.834], [2.825, 5.406, 23.787], [10.143, 10.208, 17.931], [1.582, 8.377, 19.06], [2.826, 1.53, 22.317], [2.91, 8.544, 14.25], [8.078, 9.363, 23.42], [6.323, 2.963, 23.848], [6.325, 1.527, 22.323], [1.075, 4.114, 23.416], [8.073, 2.642, 22.034], [7.414, 5.601, 16.264], [2.827, 6.78, 22.318], [2.049, 7.792, 17.227], [4.584, 10.619, 21.835], [3.782, 2.829, 18.278], [2.827, 8.216, 23.843], [4.581, 5.37, 21.836], [4.576, 4.114, 23.418], [0.395, 6.607, 17.735], [9.774, 1.43, 20.219], [0.73, 9.99, 19.779], [8.076, 7.893, 22.032], [8.374, 7.116, 14.499], [9.82, 6.636, 20.215], [8.075, 5.367, 21.837], [2.874, 0.995, 17.36], [1.073, 5.964, 19.543], [3.709, 4.36, 16.899], [4.578, 7.894, 22.029], [9.824, 1.528, 22.32], [6.878, 4.917, 13.606], [0.714, 4.086, 19.099], [0.686, 1.866, 16.387], [6.368, 6.846, 20.155], [8.075, 10.618, 21.838], [4.854, 9.161, 14.196], [6.325, 5.404, 23.795], [9.331, 9.282, 20.058], [1.9, 0.879, 19.035], [8.484, 1.763, 15.178], [1.074, 10.619, 21.834], [9.379, 6.581, 16.384], [9.829, 8.216, 23.844], [5.752, 9.292, 17.47], [4.58, 9.364, 23.418], [1.074, 2.643, 22.026], [9.49, 3.251, 19.256], [6.322, 2.624, 17.035], [6.682, 1.639, 19.89], [5.297, 4.973, 18.162], [6.327, 6.778, 22.321], [4.576, 2.644, 22.028], [9.825, 6.779, 22.319], [6.326, 10.654, 23.796], [2.827, 10.656, 23.786], [7.627, 10.544, 16.912], [2.824, 2.966, 23.842], [2.467, 9.699, 16.676], [8.156, 7.652, 19.642], [5.191, 10.553, 15.82], [9.826, 2.966, 23.845], [2.856, 6.49, 20.303], [6.661, 1.36, 15.488], [10.153, 4.043, 13.973], [6.906, 9.306, 19.139], [5.38, 2.005, 18.685], [6.952, 4.396, 17.552], [9.588, 0.635, 16.42], [8.232, 8.741, 12.349], [1.949, 4.692, 15.847], [8.47, 6.115, 11.999], [5.74, 8.051, 15.795], [4.785, 5.227, 15.432], [8.058, 4.514, 18.946], [5.542, 7.414, 13.448], [1.047, 8.877, 14.045], [0.66, 7.673, 15.588], [6.217, 6.26, 14.807], [5.696, 2.434, 14.315], [2.904, 5.953, 17.884], [0.51, 3.627, 15.614], [3.795, 2.345, 13.836], [8.954, 1.971, 17.885], [3.894, 0.595, 13.45], [6.816, 10.317, 13.997], [4.408, 8.017, 18.196], [8.35, 7.573, 17.688], [9.764, 4.528, 16.588]]}, "run_times": ["melt and quench of 2 cells with the learned potential PET-MAD, 64 runs (170 atoms): 2,412 to 5,219 s each on 4 vCPUs (AMD EPYC, Intel Xeon).", "r²SCAN relaxation, 128 runs (170 atoms): 120 to 754 s each on 16 vCPUs (AMD EPYC, Intel Xeon).", "HSE06 single point, 4 runs (170 atoms): 473 to 785 s each on 16 vCPUs (AMD EPYC, Intel Xeon)."]}